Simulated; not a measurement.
{"series": "The resistance of the Σ21 (541)[-111] symmetric tilt boundary in cubic conductors", "what_changes": "the conductor, and with it any crystal structure and the boundary's lowest form, such as which element lies on its plane", "about": "These values are gathered from the members' own records, and the series may have further members that aren't given here. A pair of members is compared in the methods that have both. The methods disagree on it if two put it in opposite orders, each by more than any stated margin, and it's otherwise too close to tell if one is within that margin. Signs are counted likewise. A percentage is null where the mean size is within the margin. Agreement between methods doesn't show that they're right.", "quantities": [{"quantity": "the specific resistance at 300 K, in fΩ m²", "methods_and_checks": [{"for": ["Cu (fcc)", "Ag (fcc)", "Al (fcc)", "Mo (bcc)", "Nb (bcc)", "Rh (fcc)"], "about": "Landauer transmission from plane-wave DFT, in r²SCAN, PBEsol and LAK (the meta-GGA of Lebeda, Aschebrock and Kümmel), across one flat, ordered boundary that r²SCAN relaxed from potentials' proposals. The resistance leaves out the perfect crystals' ballistic one. This method missed its lab check. As a share of what measured polycrystals show for each boundary crossed, which is itself uncertain by up to twofold, the median resistance of clean coincidence boundaries was about 90% in Al, 20% in Cu and 20% in Ni. Against less certain measurements it was about 50% in Au and 80% in Mo. Aluminium's coherent twin resisted 9 times as much as in its one measurement, in each of two programs. Earlier studies by this method missed too, as real boundaries in bulk metals resisted more than the calculated ones."}, {"for": ["Au (fcc)", "Ir (fcc)", "Ta (bcc)", "W (bcc)"], "about": "Landauer transmission from plane-wave DFT, in r²SCAN, PBEsol, LAK (the meta-GGA of Lebeda, Aschebrock and Kümmel) and PBEsol+SOC (with spin–orbit coupling), across one flat, ordered boundary that r²SCAN relaxed from potentials' proposals. The resistance leaves out the perfect crystals' ballistic one. This method missed its lab check. As a share of what measured polycrystals show for each boundary crossed, which is itself uncertain by up to twofold, the median resistance of clean coincidence boundaries was about 90% in Al, 20% in Cu and 20% in Ni. Against less certain measurements it was about 50% in Au and 80% in Mo. Aluminium's coherent twin resisted 9 times as much as in its one measurement, in each of two programs. Earlier studies by this method missed too, as real boundaries in bulk metals resisted more than the calculated ones."}, {"for": ["CoAl (CsCl type)"], "about": "The resistance leaves out the perfect crystals' ballistic one. We found no usable measurement of the resistance of a boundary or fault in such a compound. On elemental metals' clean boundaries this method missed its lab check, as in earlier studies, since real polycrystals resisted up to several times as much."}, {"for": ["IrAl (CsCl type)"], "about": "Landauer transmission from plane-wave DFT, in r²SCAN, PBEsol, LAK (the meta-GGA of Lebeda, Aschebrock and Kümmel) and PBEsol+SOC (with spin–orbit coupling), across one flat, ordered boundary that r²SCAN relaxed from potentials' proposals. The resistance leaves out the perfect crystals' ballistic one. We found no usable measurement of the resistance of a boundary or fault in such a compound. On elemental metals' clean boundaries this method missed its lab check, as in earlier studies, since real polycrystals resisted up to several times as much."}, {"for": ["NiAl (CsCl type)", "RhAl (CsCl type)", "RuAl (CsCl type)", "TiN (rock salt)"], "about": "Landauer transmission from plane-wave DFT, in r²SCAN, PBEsol and LAK (the meta-GGA of Lebeda, Aschebrock and Kümmel), across one flat, ordered boundary that r²SCAN relaxed from potentials' proposals. The resistance leaves out the perfect crystals' ballistic one. We found no usable measurement of the resistance of a boundary or fault in such a compound. On elemental metals' clean boundaries this method missed its lab check, as in earlier studies, since real polycrystals resisted up to several times as much."}, {"for": ["Pd (fcc)", "V (bcc)"], "about": "The resistance leaves out the perfect crystals' ballistic one. This method missed its lab check. As a share of what measured polycrystals show for each boundary crossed, which is itself uncertain by up to twofold, the median resistance of clean coincidence boundaries was about 90% in Al, 20% in Cu and 20% in Ni. Against less certain measurements it was about 50% in Au and 80% in Mo. Aluminium's coherent twin resisted 9 times as much as in its one measurement, in each of two programs. Earlier studies by this method missed too, as real boundaries in bulk metals resisted more than the calculated ones."}, {"for": ["Pt (fcc)"], "about": "The resistance leaves out the perfect crystals' ballistic one. This method missed its lab check. As a share of what measured polycrystals show for each boundary crossed, which is itself uncertain by up to twofold, the median resistance of clean coincidence boundaries was about 90% in Al, 20% in Cu and 20% in Ni. Against less certain measurements it was about 50% in Au and 80% in Mo. Aluminium's coherent twin resisted 9 times as much as in its one measurement, in each of two programs. Earlier studies by this method missed too, as real boundaries in bulk metals resisted more than the calculated ones."}], "members": [{"member": "Cu (fcc)", "r²SCAN": 0.115, "PBEsol": 0.114, "LAK": 0.118}, {"member": "Ag (fcc)", "r²SCAN": 0.102, "PBEsol": 0.111, "LAK": 0.0996}, {"member": "Al (fcc)", "r²SCAN": 0.364, "PBEsol": 0.322, "LAK": 0.374}, {"member": "Au (fcc)", "note": "The bicrystal in which it was searched was distorted even in its grains' middles, so thicker grains may have another form.", "r²SCAN": 0.123, "PBEsol": 0.134, "LAK": 0.115, "PBEsol+SOC": 0.151}, {"member": "CoAl (CsCl type)"}, {"member": "Ir (fcc)", "note": "In the transmission's longer slab r²SCAN leaves a force of 0.13 eV/Å on a relaxed atom.", "r²SCAN": 0.442, "PBEsol": 0.434, "LAK": 0.463, "PBEsol+SOC": 0.477}, {"member": "IrAl (CsCl type)", "note": "In r²SCAN, PBEsol, LAK and PBEsol+SOC: a crystal's potential in the slab strays from its bulk's by over 0.15 eV somewhere, so the slab may be too short. In the transmission's longer slab r²SCAN leaves a force of 0.17 eV/Å on a relaxed atom.", "r²SCAN": 9.12, "PBEsol": 8.16, "LAK": 10.7, "PBEsol+SOC": 9.22}, {"member": "Mo (bcc)", "note": "In the transmission's longer slab r²SCAN leaves a force of 0.12 eV/Å on a relaxed atom.", "r²SCAN": 0.731, "PBEsol": 0.695, "LAK": 0.774}, {"member": "Nb (bcc)", "r²SCAN": 0.522, "PBEsol": 0.503, "LAK": 0.544}, {"member": "NiAl (CsCl type)", "r²SCAN": 0.639, "PBEsol": 0.61, "LAK": 0.682}, {"member": "Pd (fcc)"}, {"member": "Pt (fcc)"}, {"member": "Rh (fcc)", "note": "Few or none of the search's random starts led straight to this form, so a lower one may well exist.", "r²SCAN": 0.307, "PBEsol": 0.314, "LAK": 0.298}, {"member": "RhAl (CsCl type)", "r²SCAN": 3.74, "PBEsol": 3.63, "LAK": 3.99}, {"member": "RuAl (CsCl type)", "r²SCAN": 0.722, "PBEsol": 0.684, "LAK": 0.773}, {"member": "Ta (bcc)", "r²SCAN": 0.575, "PBEsol": 0.544, "LAK": 0.623, "PBEsol+SOC": 0.557}, {"member": "TiN (rock salt)", "note": "In the transmission's longer slab r²SCAN leaves a force of 0.21 eV/Å on a relaxed atom.", "r²SCAN": 0.797, "PBEsol": 0.788, "LAK": 0.797}, {"member": "V (bcc)"}, {"member": "W (bcc)", "note": "In the transmission's longer slab r²SCAN leaves a force of 0.12 eV/Å on a relaxed atom.", "r²SCAN": 1.33, "PBEsol": 1.19, "LAK": 1.61, "PBEsol+SOC": 1.38}]}]}